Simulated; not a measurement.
{"formula": "KLiWBr6", "space_group": "P-31c", "property": "electric field gradients and quadrupole couplings", "method": {"name": "r²SCAN+U+rVV10 (U = 3 eV on W)", "program": "dft", "known_error": "In our tests on 74 crystals, none a known magnet or with a U, 83 quadrupole couplings lay typically 10% from the measured ones, but small ones can be far off, and in four salts with nearly degenerate d orbitals Fe's Mössbauer splittings were mostly 1.6 to 3 times too large."}, "notes": ["The gradients are for atoms at rest. Vzz is the tensor's principal value of largest size. A coupling is the size of eQVzz/h, for the isotope's tabulated quadrupole moment Q (Stone, IAEA, INDC(NDS)-0833, 2021).", "Spin–orbit coupling is left out, which can move the gradients at and beside W. In our tests it moved some heavy elements' by next to nothing, and Bi's in Bi₂Se₃ by over half.", "We haven't compared a gradient at W with measurement, so the known error doesn't cover it.", "The gradients are those of the magnetic state, whose order, uneven filling of the orbitals or slight distortion can give a site a gradient or an asymmetry that the structure's symmetry forbids. Where it makes a site's atoms differ, the largest is given. An NQR line leaves out the hyperfine field of that order, which would split it.", "The remaining notes are on the crystal's structure and ground state.", "The magnetic orders were compared without spin–orbit coupling, which is strong on W, and can change which is lowest.", "r²SCAN+U+rVV10 can choose the wrong magnetic order, or give one to a crystal that really has none."], "caution": "The crystal's structure or ground state is in some doubt; see the notes after the results.", "structure": {"cell": {"a": 6.822, "c": 13.981}, "sites": [["K", "2b", 0, 0, 0], ["Li", "2c", "1/3", "2/3", 0.25], ["W", "2d", "2/3", "1/3", 0.25], ["Br", "12i", 0.0173, 0.3714, 0.6445]], "relaxed_in": "r²SCAN+U+rVV10 (U = 3 eV on W)", "starting_structure": "a calculated one from the Alexandria database"}, "values": {"sites": {"K": {"Vzz_1e21_V_per_m2": -0.99, "asymmetry": 0.0, "isotope": "39K", "quadrupole_coupling_size_MHz": 1.44, "highest_NQR_line_MHz": 0.72}, "Li": {"Vzz_1e21_V_per_m2": 0.0}, "W": {"Vzz_1e21_V_per_m2": 29.9, "asymmetry": 0.0}, "Br": {"Vzz_1e21_V_per_m2": 28.0, "asymmetry": 0.31, "Vzz_axis": "towards a neighbouring W", "isotope": "79Br", "quadrupole_coupling_size_MHz": 209, "highest_NQR_line_MHz": 106}}}, "ground_state": {"method": "r²SCAN+U+rVV10", "program": "dft", "energy_above_hull_meV_per_atom": 39, "magnetic_order": "ferromagnetic", "kind_of_order_is_decided_in_this_method": false}, "notes_on_the_results": {"notes": ["By Löwdin's projections, Br's p orbital along the axis of Vzz holds 1.65 electrons, and the two across it 1.91 each on average. These counts move charge from anions to cations, so they compare only between sites with like neighbours, and to about 0.03 electron. In our tests such counts followed large changes of a gradient, but not always those of about 10%.", "At Li, Vzz is under 0.005 in size, and is counted as zero.", "The remaining notes are on the crystal's structure and ground state.", "The magnetic order is undecided, since the lowest states are too close to rank with confidence.", "The gap depends on the order: in r²SCAN+U+rVV10 and on the same k-points, another state, with opposed spins and no net moment, has a gap that is 0.26 eV wider.", "The electrons with a U may settle in several states, and this is the lowest that a search found in this cell.", "The gap in r²SCAN+U+rVV10 may be too narrow, but a U on Mo or W can also open a gap in a crystal that is really a metal."]}, "run_times": {"this_property": ["r²SCAN+U+rVV10 single point with electric field gradients (18 atoms, 108 k-points, spin-polarised): 31 s on 16 vCPUs (Intel Xeon).", "r²SCAN+U+rVV10 single point (18 atoms, 108 k-points, spin-polarised): 35 s on 16 vCPUs (Intel Xeon).", "Together these used 18 vCPU-minutes."]}}